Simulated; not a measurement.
{"material": "Pnma GeSe(001) on C2/c GdNbO₄(010)", "family": "junctions of semiconductors and insulators", "design": {"substrate": "GdNbO4", "film": "GeSe", "fit": 1}, "method": "One abrupt interface between two stoichiometric slabs in vacuum, at 0 K, with the film strained to the substrate. Indices are on the axes of each space group's standard setting. Each crystal was relaxed beforehand in r²SCAN+rVV10 in VASP. The learned potential PET-MAD ranked its faces and endings, and with D3 chose the arrangement, and but for magnetic metals and some other magnets set the film's thinning and inner displacements and each slab's far face, which DFT holds as they are. r²SCAN+rVV10 in our DFT code (PAW, 480 eV, dipole correction) relaxed up to 6 Å on each side of the interface, and the same atoms of each slab alone, for up to three pairs of endings. The values are those of the pair with the highest work of separation less the cost of its two cuts, which is the potential's less what the bare slabs gain in DFT. Band edges are those of the unstrained bulk crystals in HSE06, plus any spin–orbit shift from r²SCAN in VASP, lined up by the atoms' potentials in each slab's middle, and followed to the interface along any field there.", "check_against_measurements": {"summary": "The valence offsets were compared with published measurements on 103 pairs, whatever face was measured, and the conduction offsets on 40, many of them derived from measured gaps. They were 0.91 and 0.93 eV off (root mean square). Half of the valence offsets were within 0.38 eV, but 19 missed by over 1 eV, and the worst by 3.9 eV. Sorted afterwards, those with a face that is said to be made neutral by a partly filled plane, or with a warning of a field, did no better than predicting no change, and those with a gap of over 6 eV were about 1.2 eV off. The work and the dipole are unchecked. About a fifth of the library was added after this comparison: most of its magnets, ordered alloys and semimetals, every crystal of over 24 atoms, and those with Pr, Nd or a noble gas.", "properties": {"valence offset": {"bar": "missed, with a mean error in a change of 0.92 eV, against a bar of 0.35 and 1.76 for predicting no change", "least_change_taken_as_resolved": "0.95 eV"}, "conduction offset": {"bar": "missed, with a mean error in a change of 0.70 eV, against a bar of 0.35 and 1.42 for predicting no change", "least_change_taken_as_resolved": "0.95 eV"}}}, "known_limit": "Where our DFT code holds a lanthanide's 4f shell in the core, it uses pslibrary's PAW files with an added f projector. That projector was set by agreement with VASP, so a repeat in VASP isn't wholly independent.", "warnings": ["The 4f electrons of Gd are held in the core, as for a trivalent atom, by pslibrary's PAW files with an added f projector that was set by agreement with VASP.", "Nothing tests how far the two crystals would react in time, or whether this interface could be grown. Other faces, endings or oxygen contents can give very different values."], "caution": "Some of these results are doubtful; see the notes after them.", "substrate": {"formula": "GdNbO4", "space_group": "C2/c", "lattice_lengths_A": [7.089, 11.015, 5.095], "face": "(010)", "cells_in_the_ending": 1, "outer_planes_before_relaxing": "O₂, GdNb at 1.0 Å, O₂ at 2.0 Å, O₂ at 2.7 Å", "on_the_relaxed_bare_face": "each element's outermost atom lies at a depth of 0.0 Å for O, 1.0 Å for Gd and 1.1 Å for Nb", "hse06_gap_eV": 5.19, "r2scan_rvv10_gap_without_spin_orbit_coupling_eV": 4.12, "spin_orbit_coupling_included": true, "bare_ionisation_energy_eV": 8.29, "bare_electron_affinity_eV": 3.11}, "film": {"formula": "GeSe", "space_group": "Pnma", "lattice_lengths_A": [10.904, 3.785, 4.571], "face": "(001)", "cells_in_the_ending": 1, "outer_planes_before_relaxing": "Ge, Se₂ at 1.8 Å, Ge at 2.3 Å", "on_the_relaxed_bare_face": "each element's outermost atom lies at a depth of 0.0 Å for Ge and 1.3 Å for Se", "note": "The lattice lengths are the unstrained crystal's, and the bare levels the strained film's.", "hse06_gap_eV": 1.33, "r2scan_rvv10_gap_without_spin_orbit_coupling_eV": 1.04, "spin_orbit_coupling_included": true, "bare_ionisation_energy_eV": 4.85, "bare_electron_affinity_eV": 3.52}, "fit": "2 cells of GeSe(001) on 3 of GdNbO₄(010), with [010] along [102], in 81.2 Å² and 224 atoms; the film is strained by +2.0% and −3.6% in the plane and +0.6% along its normal", "values": {"valence_offset_eV": 3.32, "conduction_offset_eV": -0.53, "work_of_separation_J_per_m2": 0.37, "shortest_distance_across_A": 2.68, "interface_dipole_eV": -0.12, "alignment": "straddling (type I), with the lower conduction edge in GeSe and the higher valence edge in GeSe"}, "standard_errors": {}, "definitions": {"valence_offset_eV": "The film's valence edge less the substrate's.", "conduction_offset_eV": "The film's conduction edge less the substrate's.", "work_of_separation_J_per_m2": "The energy to part the interface into two relaxed slabs, with the film still strained.", "shortest_distance_across_A": "The shortest distance between an atom of the substrate and one of the film.", "interface_dipole_eV": "How far joining raises the film's levels against the substrate's, from where a common vacuum level puts them."}, "search": ["the learned potential PET-MAD, with D3's dispersion, relaxed 32 placings, and has a work of separation of 0.37 J/m² for this one", "GdNbO₄ ends, before relaxing and in one cell of its face, in O₂, GdNb at 1.0 Å, O₂ at 2.0 Å, O₂ at 2.7 Å", "GeSe ends, before relaxing and in one cell of its face, in Ge, Se₂ at 1.8 Å, Ge at 2.3 Å", "the potential has no spin, and was given Y in place of Gd"], "other_endings": [], "bonding": "shortest distance across 2.68 Å (Ge–O, the film's atom first); contacts within 1.17 times their covalent radii and 0.7 Å of both atoms' shortest: Ge–Gd 2.5 per nm² at 3.20–3.26 Å", "structure": {"cell_A": [[5.493, 5.31, 0.0], [-9.792, 5.31, 0.0], [0.0, 0.0, 60.48]], "symbols": "O O Gd Nb O O O O Nb Gd O O O O Gd Nb O O O O Nb Gd O O O O Gd Nb O O O O Nb Gd O O O O Gd Nb O O O O Nb Gd O O O O Gd Nb O O O O Nb Gd O O O O Gd Nb O O O O Nb Gd O O O O Gd Nb O O O O Nb Gd O O O O Gd Nb O O O O Nb Gd O O O O Gd Nb O O O O Nb Gd O O O O Gd Nb O O O O Nb Gd O O O O Gd Nb O O O O Nb Gd O O O O Gd Nb O O O O Nb Gd O O Ge Se Se Ge Ge Se Se Ge Ge Se Se Ge Ge Se Se Ge Ge Se Se Ge Ge Se Se Ge Ge Se Se Ge Ge Se Se Ge Ge Se Se Ge Ge Se Se Ge Ge Se Se Ge Ge Se Se Ge Ge Se Se Ge Ge Se Se Ge Ge Se Se Ge Ge Se Se Ge Ge Se Se Ge Ge Se Se Ge Ge Se Se Ge Ge Se Se Ge", "substrate_atoms": 144, "positions_from_the_learned_potential_A": [[-4.95, 4.22, 7.34], [-1.89, 6.41, 7.34], [-3.22, 7.97, 8.33], [-0.88, 5.31, 8.38], [-7.19, 4.04, 9.2], [0.35, 6.58, 9.2], [-2.25, 6.63, 10.02], [-4.19, 9.3, 10.02], [-3.42, 5.31, 10.79], [-0.68, 7.97, 11.03], [-4.64, 6.16, 11.9], [-7.3, 4.46, 11.9], [-2.03, 7.12, 12.78], [-4.42, 8.81, 12.78], [-5.97, 5.31, 13.67], [-3.22, 7.96, 13.92], [-4.38, 6.67, 14.74], [-2.07, 9.26, 14.74], [-5.02, 3.95, 15.45], [-1.83, 6.67, 15.45], [-0.68, 7.96, 16.27], [-3.42, 5.31, 16.51], [-1.87, 8.81, 17.41], [0.52, 7.12, 17.41], [-4.78, 4.47, 18.29], [-2.07, 6.15, 18.29], [-3.22, 7.96, 19.18], [-0.88, 5.31, 19.43], [-7.12, 4.01, 20.25], [0.27, 6.61, 20.25], [-2.27, 6.61, 20.95], [-4.18, 9.32, 20.95], [-3.42, 5.31, 21.77], [-0.68, 7.96, 22.02], [-4.62, 6.15, 22.92], [-7.32, 4.47, 22.92], [-2.01, 7.12, 23.81], [-4.44, 8.81, 23.8], [-5.97, 5.31, 24.65], [-3.23, 7.96, 24.91], [-4.4, 6.65, 25.7], [-2.04, 9.27, 25.7], [-4.95, 3.95, 26.51], [-1.92, 6.69, 26.51], [-0.71, 8.0, 27.3], [-3.43, 5.32, 27.4], [-1.72, 9.08, 28.38], [0.3, 6.91, 28.37], [-4.55, 9.53, 7.34], [-6.99, 6.41, 7.34], [1.47, 2.66, 8.33], [-5.97, 5.31, 8.38], [3.0, 4.04, 9.2], [-4.74, 6.58, 9.2], [-7.35, 6.63, 10.02], [0.51, 3.99, 10.02], [-8.52, 5.31, 10.79], [-5.77, 7.97, 11.03], [0.06, 0.85, 11.9], [2.89, 4.46, 11.9], [-7.13, 7.12, 12.78], [0.28, 3.5, 12.78], [4.22, 5.31, 13.67], [1.47, 2.66, 13.92], [0.32, 1.36, 14.74], [2.62, 3.95, 14.74], [-4.62, 9.26, 15.45], [-6.92, 6.67, 15.45], [-5.77, 7.96, 16.27], [-8.52, 5.31, 16.51], [2.83, 3.5, 17.41], [-4.58, 7.12, 17.41], [-4.38, 9.78, 18.29], [-7.16, 6.15, 18.29], [1.47, 2.66, 19.18], [-5.97, 5.31, 19.43], [3.07, 4.01, 20.25], [-4.82, 6.61, 20.25], [-7.37, 6.61, 20.95], [0.52, 4.01, 20.95], [-8.52, 5.31, 21.77], [-5.77, 7.96, 22.02], [0.08, 0.84, 22.92], [2.87, 4.47, 22.92], [-7.1, 7.12, 23.8], [0.26, 3.51, 23.79], [4.21, 5.31, 24.64], [1.48, 2.67, 24.9], [0.28, 1.36, 25.68], [2.65, 3.97, 25.69], [-4.54, 9.24, 26.5], [-7.0, 6.68, 26.5], [-5.76, 7.95, 27.3], [-8.52, 5.31, 27.36], [3.03, 3.72, 28.37], [-4.75, 6.87, 28.37], [0.15, 4.22, 7.34], [3.2, 6.41, 7.34], [-3.62, 2.66, 8.33], [4.22, 5.31, 8.38], [-2.1, 4.04, 9.2], [-0.05, 1.27, 9.2], [2.84, 6.63, 10.02], [-4.59, 3.99, 10.02], [1.67, 5.31, 10.79], [-1.07, 2.66, 11.03], [0.45, 6.16, 11.9], [-2.21, 4.46, 11.9], [-2.43, 1.81, 12.78], [-4.82, 3.5, 12.78], [-0.88, 5.31, 13.67], [-3.62, 2.66, 13.92], [0.72, 6.67, 14.74], [-2.47, 3.95, 14.74], [0.08, 3.95, 15.45], [-2.23, 1.36, 15.45], [-1.07, 2.66, 16.27], [1.67, 5.31, 16.51], [-2.27, 3.5, 17.41], [0.12, 1.81, 17.41], [0.32, 4.47, 18.29], [3.03, 6.15, 18.29], [-3.62, 2.66, 19.18], [4.22, 5.31, 19.43], [-2.03, 4.01, 20.25], [-0.12, 1.3, 20.25], [2.82, 6.61, 20.95], [-4.57, 4.01, 20.95], [1.67, 5.31, 21.77], [-1.07, 2.66, 22.02], [0.48, 6.15, 22.92], [-2.23, 4.47, 22.92], [-2.41, 1.81, 23.8], [-4.84, 3.5, 23.81], [-0.87, 5.31, 24.65], [-3.63, 2.65, 24.91], [0.7, 6.65, 25.69], [-2.44, 3.96, 25.71], [0.14, 3.94, 26.46], [-2.29, 1.36, 26.46], [-1.06, 2.64, 27.22], [1.67, 5.3, 27.4], [-2.09, 3.72, 28.36], [-0.05, 1.58, 28.32], [-3.61, 8.44, 53.14], [-1.54, 9.03, 51.8], [1.94, 2.09, 51.83], [0.19, 7.16, 51.25], [-6.16, 8.43, 50.17], [-1.43, 6.07, 49.6], [1.96, 4.94, 49.49], [-3.16, 7.87, 48.95], [0.39, 3.82, 47.81], [-1.56, 8.97, 47.27], [2.09, 2.05, 47.14], [0.13, 7.17, 46.67], [-6.14, 8.5, 45.44], [-1.43, 6.03, 44.97], [1.97, 4.98, 44.83], [-3.12, 7.82, 44.37], [0.4, 3.84, 43.14], [-1.56, 8.97, 42.67], [2.09, 2.05, 42.54], [0.13, 7.17, 42.07], [-6.14, 8.5, 40.84], [-1.43, 6.03, 40.37], [1.97, 4.98, 40.23], [-3.12, 7.82, 39.77], [0.4, 3.84, 38.54], [-1.56, 8.97, 38.07], [2.09, 2.05, 37.94], [0.13, 7.17, 37.47], [-6.14, 8.5, 36.24], [-1.43, 6.03, 35.77], [1.98, 4.98, 35.65], [-3.14, 7.81, 35.08], [0.39, 3.86, 33.97], [-1.59, 8.97, 33.38], [-7.67, 7.36, 33.33], [0.07, 7.16, 32.71], [-6.12, 8.53, 31.63], [-1.59, 6.03, 31.02], [1.94, 5.06, 31.44], [-0.01, 4.4, 29.97], [-6.35, 5.79, 53.14], [-4.29, 6.37, 51.8], [4.69, 4.75, 51.83], [-2.56, 4.5, 51.25], [-8.9, 5.78, 50.17], [-4.17, 3.42, 49.6], [-0.78, 2.29, 49.49], [-5.91, 5.22, 48.95], [3.13, 6.47, 47.81], [-4.3, 6.31, 47.27], [4.84, 4.7, 47.14], [-2.62, 4.51, 46.67], [-8.88, 5.84, 45.44], [-4.18, 3.37, 44.97], [-0.78, 2.33, 44.83], [-5.87, 5.17, 44.37], [3.14, 6.49, 43.14], [-4.3, 6.31, 42.67], [4.84, 4.7, 42.54], [-2.62, 4.51, 42.07], [-8.88, 5.84, 40.84], [-4.18, 3.37, 40.37], [-0.78, 2.33, 40.23], [-5.87, 5.17, 39.77], [3.14, 6.49, 38.54], [-4.3, 6.31, 38.07], [4.84, 4.7, 37.94], [-2.62, 4.51, 37.47], [-8.88, 5.84, 36.24], [-4.18, 3.37, 35.77], [-0.77, 2.33, 35.68], [-5.89, 5.16, 35.08], [3.14, 6.53, 33.98], [-4.32, 6.3, 33.39], [4.88, 4.74, 33.33], [-2.64, 4.48, 32.76], [-8.86, 5.87, 31.65], [-4.29, 3.44, 31.04], [-0.79, 2.41, 31.32], [-2.79, 1.75, 29.95]], "relaxed_positions_A": [[-4.95, 4.22, 7.34], [-1.89, 6.41, 7.34], [-3.22, 7.97, 8.33], [-0.88, 5.31, 8.38], [-7.19, 4.04, 9.2], [0.35, 6.58, 9.2], [-2.25, 6.63, 10.02], [-4.19, 9.3, 10.02], [-3.42, 5.31, 10.79], [-0.68, 7.97, 11.03], [-4.64, 6.16, 11.9], [-7.3, 4.46, 11.9], [-2.03, 7.12, 12.78], [-4.42, 8.81, 12.78], [-5.97, 5.31, 13.67], [-3.22, 7.96, 13.92], [-4.38, 6.67, 14.74], [-2.07, 9.26, 14.74], [-5.02, 3.95, 15.45], [-1.83, 6.67, 15.45], [-0.68, 7.96, 16.27], [-3.42, 5.31, 16.51], [-1.87, 8.81, 17.41], [0.52, 7.12, 17.41], [-4.78, 4.47, 18.29], [-2.07, 6.15, 18.29], [-3.22, 7.96, 19.18], [-0.88, 5.31, 19.43], [-7.12, 4.01, 20.25], [0.27, 6.61, 20.25], [-2.27, 6.61, 20.95], [-4.18, 9.32, 20.95], [-3.42, 5.31, 21.77], [-0.68, 7.96, 22.02], [-4.62, 6.15, 22.92], [-7.32, 4.47, 22.92], [-2.03, 7.12, 23.82], [-4.42, 8.81, 23.81], [-5.97, 5.31, 24.7], [-3.23, 7.96, 24.95], [-4.4, 6.65, 25.74], [-2.04, 9.26, 25.73], [-4.94, 3.95, 26.54], [-1.92, 6.69, 26.53], [-0.7, 7.99, 27.33], [-3.43, 5.32, 27.5], [-1.7, 9.04, 28.43], [0.31, 6.91, 28.41], [-4.55, 9.53, 7.34], [-6.99, 6.41, 7.34], [1.47, 2.66, 8.33], [-5.97, 5.31, 8.38], [3.0, 4.04, 9.2], [-4.74, 6.58, 9.2], [-7.35, 6.63, 10.02], [0.51, 3.99, 10.02], [-8.52, 5.31, 10.79], [-5.77, 7.97, 11.03], [0.06, 0.85, 11.9], [2.89, 4.46, 11.9], [-7.13, 7.12, 12.78], [0.28, 3.5, 12.78], [4.22, 5.31, 13.67], [1.47, 2.66, 13.92], [0.32, 1.36, 14.74], [2.62, 3.95, 14.74], [-4.62, 9.26, 15.45], [-6.92, 6.67, 15.45], [-5.77, 7.96, 16.27], [-8.52, 5.31, 16.51], [2.83, 3.5, 17.41], [-4.58, 7.12, 17.41], [-4.38, 9.78, 18.29], [-7.16, 6.15, 18.29], [1.47, 2.66, 19.18], [-5.97, 5.31, 19.43], [3.07, 4.01, 20.25], [-4.82, 6.61, 20.25], [-7.37, 6.61, 20.95], [0.52, 4.01, 20.95], [-8.52, 5.31, 21.77], [-5.77, 7.96, 22.02], [0.08, 0.84, 22.92], [2.87, 4.47, 22.92], [-7.12, 7.12, 23.81], [0.28, 3.5, 23.8], [4.22, 5.31, 24.69], [1.47, 2.66, 24.94], [0.3, 1.35, 25.72], [2.65, 3.95, 25.73], [-4.53, 9.24, 26.52], [-7.0, 6.68, 26.52], [-5.77, 7.96, 27.33], [-8.51, 5.3, 27.46], [3.03, 3.71, 28.42], [-4.78, 6.9, 28.43], [0.15, 4.22, 7.34], [3.2, 6.41, 7.34], [-3.62, 2.66, 8.33], [4.22, 5.31, 8.38], [-2.1, 4.04, 9.2], [-0.05, 1.27, 9.2], [2.84, 6.63, 10.02], [-4.59, 3.99, 10.02], [1.67, 5.31, 10.79], [-1.07, 2.66, 11.03], [0.45, 6.16, 11.9], [-2.21, 4.46, 11.9], [-2.43, 1.81, 12.78], [-4.82, 3.5, 12.78], [-0.88, 5.31, 13.67], [-3.62, 2.66, 13.92], [0.72, 6.67, 14.74], [-2.47, 3.95, 14.74], [0.08, 3.95, 15.45], [-2.23, 1.36, 15.45], [-1.07, 2.66, 16.27], [1.67, 5.31, 16.51], [-2.27, 3.5, 17.41], [0.12, 1.81, 17.41], [0.32, 4.47, 18.29], [3.03, 6.15, 18.29], [-3.62, 2.66, 19.18], [4.22, 5.31, 19.43], [-2.03, 4.01, 20.25], [-0.12, 1.3, 20.25], [2.82, 6.61, 20.95], [-4.57, 4.01, 20.95], [1.67, 5.31, 21.77], [-1.07, 2.66, 22.02], [0.48, 6.15, 22.92], [-2.23, 4.47, 22.92], [-2.43, 1.81, 23.8], [-4.82, 3.5, 23.82], [-0.88, 5.31, 24.7], [-3.62, 2.65, 24.95], [0.7, 6.66, 25.73], [-2.45, 3.96, 25.74], [0.15, 3.92, 26.48], [-2.29, 1.38, 26.48], [-1.06, 2.64, 27.28], [1.68, 5.3, 27.47], [-2.08, 3.71, 28.4], [-0.05, 1.58, 28.38], [-3.61, 8.45, 53.16], [-1.55, 9.04, 51.82], [1.94, 2.1, 51.85], [0.18, 7.17, 51.27], [-6.16, 8.44, 50.19], [-1.43, 6.08, 49.62], [1.96, 4.95, 49.51], [-3.17, 7.88, 48.97], [0.38, 3.83, 47.83], [-1.56, 8.98, 47.29], [2.09, 2.06, 47.16], [0.12, 7.18, 46.69], [-6.14, 8.51, 45.46], [-1.44, 6.04, 44.99], [1.96, 4.99, 44.85], [-3.13, 7.83, 44.39], [0.39, 3.85, 43.16], [-1.56, 8.98, 42.69], [2.09, 2.06, 42.56], [0.12, 7.18, 42.09], [-6.14, 8.51, 40.86], [-1.44, 6.04, 40.39], [1.96, 4.99, 40.25], [-3.13, 7.83, 39.79], [0.39, 3.85, 38.56], [-1.56, 8.98, 38.1], [2.09, 2.06, 37.96], [0.12, 7.18, 37.49], [-6.14, 8.51, 36.26], [-1.44, 6.04, 35.79], [1.96, 5.0, 35.67], [-3.14, 7.82, 35.1], [0.36, 3.89, 34.0], [-1.58, 8.98, 33.38], [-7.67, 7.36, 33.39], [0.06, 7.17, 32.72], [-6.11, 8.54, 31.69], [-1.61, 6.04, 31.03], [1.93, 5.09, 31.58], [0.01, 4.4, 30.05], [-6.36, 5.8, 53.16], [-4.29, 6.38, 51.82], [4.68, 4.76, 51.85], [-2.57, 4.51, 51.27], [-8.91, 5.79, 50.19], [-4.18, 3.43, 49.62], [-0.79, 2.3, 49.51], [-5.91, 5.23, 48.97], [3.13, 6.48, 47.83], [-4.31, 6.32, 47.29], [4.83, 4.71, 47.16], [-2.62, 4.52, 46.69], [-8.89, 5.85, 45.46], [-4.18, 3.38, 44.99], [-0.79, 2.34, 44.85], [-5.88, 5.18, 44.39], [3.14, 6.5, 43.16], [-4.31, 6.32, 42.69], [4.83, 4.71, 42.56], [-2.62, 4.52, 42.09], [-8.89, 5.85, 40.86], [-4.18, 3.38, 40.39], [-0.79, 2.34, 40.25], [-5.88, 5.18, 39.79], [3.14, 6.5, 38.56], [-4.31, 6.32, 38.1], [4.83, 4.71, 37.96], [-2.62, 4.52, 37.49], [-8.89, 5.85, 36.26], [-4.18, 3.38, 35.79], [-0.78, 2.34, 35.69], [-5.88, 5.17, 35.1], [3.11, 6.55, 34.0], [-4.31, 6.3, 33.39], [4.89, 4.74, 33.39], [-2.65, 4.48, 32.78], [-8.86, 5.87, 31.7], [-4.3, 3.45, 31.04], [-0.81, 2.44, 31.42], [-2.79, 1.71, 30.04]], "largest_force_eV_per_A": 0.079}, "notes_on_the_results": {"warnings": ["The calculated cell of GeSe differs in shape from its measured one by over 5%, so the fit and the strains may not be the real crystal's."]}, "run_times": ["structure search with the learned potential PET-MAD and D3 (224 atoms): 682 s on 16 vCPUs (AMD EPYC).", "r²SCAN+rVV10 potentials and edges of a bulk crystal in our DFT code (12 atoms): 18 s on 16 vCPUs (AMD EPYC).", "HSE06 band edges of a bulk crystal in our DFT code (12 atoms): 48 s on 16 vCPUs (AMD EPYC).", "r²SCAN+rVV10 potentials and edges of a bulk crystal in our DFT code (8 atoms): 7 s on 16 vCPUs (AMD EPYC).", "HSE06 band edges of a bulk crystal in our DFT code (8 atoms): 10 s on 16 vCPUs (AMD EPYC).", "r²SCAN+rVV10 relaxation of a slab in our DFT code, 3 runs (144 to 224 atoms): 373 to 5,461 s each on 16 vCPUs (AMD EPYC, Intel Xeon).", "r²SCAN+rVV10 single point of a slab in our DFT code (224 atoms): 524 s on 60 vCPUs (AMD EPYC).", "r²SCAN+rVV10 single point of a slab in our DFT code (144 atoms): 389 s on 16 vCPUs (Intel Xeon).", "r²SCAN+rVV10 relaxation of a slab in our DFT code (80 atoms): 187 s on 16 vCPUs (Intel Xeon).", "r²SCAN+rVV10 single point of a slab in our DFT code (80 atoms): 63 s on 16 vCPUs (AMD EPYC)."]}